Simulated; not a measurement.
{"formula": "C25H34O3", "space_group": "P1", "property": "refractive index and optical absorption", "method": {"name": "r²SCAN+rVV10 by independent particles, moved to HSE06's gap, without excitons, local fields, phonons or spin–orbit coupling", "program": "dft", "known_error": "In our tests on three crystals of molecules or rare-gas atoms the refractive index was 6 to 9% too high, partly because their relaxed cells are denser than the measured ones."}, "notes": ["Local fields, which are strong in a molecule or a molecular ion, would lower the index most along its bonds, and can halve the birefringence, though they hardly changed a carbonate's.", "The onsets rest on HSE06's gap, which is too narrow in such crystals, and leave out excitons, which lower a real edge and so take back much of that error, or reverse it. In our two tests, that gap lay 0.3 and 0.4 eV above the measured edge of absorption.", "The remaining notes are on the crystal's structure and ground state.", "In a crystal of molecules, the gap in r²SCAN+rVV10 was typically 35 to 45% narrower than by G₀W₀ in our tests."], "values": {"refractive_index_at_long_wavelengths": 1.66, "electronic_permittivity": 2.74, "refractive_index_at_589_nm": 1.68, "refractive_index_at_589_nm_by_polarisation": {"at 33° from c": 1.63, "at 18° from a": 1.67, "at 21° from b": 1.73}, "birefringence_at_long_wavelengths": 0.09, "birefringence_at_589_nm": 0.1, "abbe_number": 40, "onset_of_direct_absorption_at_1_per_μm_eV": 4.57, "onset_above_band_gap_eV": 0.46, "onset_of_direct_absorption_at_10_per_μm_eV": 5.08, "direct_absorption_at_589_nm_per_μm": 0, "efficiency_of_an_ideal_solar_cell_0.5_μm_thick_by_direct_absorption_percent": 0.0}, "structure": {"cell": {"a": 6.083, "b": 6.738, "c": 13.559, "alpha": 81.52, "beta": 77.27, "gamma": 70.8}, "sites": [["C", "1a", 0, 0, 0], ["C", "1a", -0.0179, 0.4858, 0.523], ["C", "1a", 0.0412, 0.2242, 0.8381], ["C", "1a", 0.1046, 0.8569, 0.4379], ["C", "1a", 0.1652, 0.0302, 0.9008], ["C", "1a", 0.1744, 0.4733, 0.9144], ["C", "1a", 0.2365, 0.4876, 0.4948], ["C", "1a", 0.387, 0.3556, 0.5675], ["C", "1a", 0.4628, 0.1303, 0.581], ["C", "1a", 0.4543, 0.5218, 0.1346], ["C", "1a", 0.4737, 0.4224, 0.6363], ["C", "1a", 0.5535, 0.0644, 0.144], ["C", "1a", 0.5917, 0.078, 0.6561], ["C", "1a", 0.5966, 0.5355, 0.0302], ["C", "1a", 0.6038, 0.3723, 0.2082], ["C", "1a", 0.7374, 0.1587, 0.1626], ["C", "1a", 0.7564, 0.9869, 0.3461], ["C", "1a", 0.7659, 0.4765, 0.2375], ["C", "1a", 0.8029, 0.3926, 0.997], ["C", "1a", 0.8313, 0.6093, 0.8269], ["C", "1a", 0.8367, 0.6493, 0.4572], ["C", "1a", 0.8872, 0.004, 0.2364], ["C", "1a", 0.9065, 0.1943, 0.0621], ["C", "1a", 0.9002, 0.8182, 0.4118], ["C", "1a", 0.958, 0.4251, 0.895], ["H", "1a", 0.0435, 0.0501, 0.2366], ["H", "1a", 0.0619, 0.213, 0.0841], ["H", "1a", 0.0881, 0.8626, 0.0467], ["H", "1a", 0.1174, 0.6151, 0.9548], ["H", "1a", 0.1568, 0.2485, 0.7663], ["H", "1a", 0.2182, 0.891, 0.8582], ["H", "1a", 0.2823, 0.3466, 0.9593], ["H", "1a", 0.2888, 0.4982, 0.8424], ["H", "1a", 0.329, 0.0449, 0.9157], ["H", "1a", 0.3093, 0.434, 0.4183], ["H", "1a", 0.2995, 0.4733, 0.1331], ["H", "1a", 0.4237, 0.0248, 0.5395], ["H", "1a", 0.381, 0.6794, 0.1626], ["H", "1a", 0.4133, 0.0724, 0.2109], ["H", "1a", 0.4709, 0.1495, 0.0799], ["H", "1a", 0.4635, 0.5762, 0.6539], ["H", "1a", 0.4819, 0.3409, 0.2768], ["H", "1a", 0.5272, 0.6741, 0.981], ["H", "1a", 0.6334, 0.8995, 0.1276], ["H", "1a", 0.5895, 0.9558, 0.3492], ["H", "1a", 0.6844, 0.9307, 0.6927], ["H", "1a", 0.6722, 0.5868, 0.8115], ["H", "1a", 0.6706, 0.6335, 0.4483], ["H", "1a", 0.66, 0.6204, 0.2743], ["H", "1a", 0.7123, 0.1369, 0.3792], ["H", "1a", 0.78, 0.7597, 0.8604], ["H", "1a", 0.8496, 0.9669, 0.9816], ["H", "1a", 0.8776, 0.3743, 0.2896], ["H", "1a", 0.8862, 0.2002, 0.8189], ["H", "1a", 0.8817, 0.5222, 0.1704], ["H", "1a", 0.9522, 0.6199, 0.7548], ["H", "1a", 0.9134, 0.5126, 0.6034], ["H", "1a", 0.9522, 0.8471, 0.2083], ["H", "1a", 0.9769, 0.329, 0.5137], ["O", "1a", 0.1446, 1.0252, 0.4199], ["O", "1a", 0.2486, 0.7006, 0.4909], ["O", "1a", 0.6002, 0.2545, 0.6908]], "relaxed_in": "r²SCAN+rVV10", "starting_structure": "a measured one from the Crystallography Open Database"}, "ground_state": {"method": "r²SCAN+rVV10", "program": "dft", "energy_above_hull_meV_per_atom": 138, "magnetic_order": "none"}, "notes_on_the_results": {"notes": ["Every transition is moved up by 0.93 eV, which makes the least direct gap 4.13 eV, as in HSE06. That is also its band gap, to within 0.02 eV.", "The transition across r²SCAN+rVV10's least direct gap, at Γ, is forbidden or nearly so: its Kane energy 2|p|²/m is under 0.01 eV. The first transition at that point whose mean Kane energy is 1 eV or more lies 1.83 eV higher.", "Direct absorption that is under 1 per μm, but can still matter in a thick piece, begins at the least direct gap of 4.13 eV.", "Some polarisation reaches 1 per μm at 4.56 eV, and each has done so by 5.63 eV. But they don't all reach it at once until 6.38 eV.", "Up to 11 eV, the mean ε₂, smoothed by 0.1 eV, has peaks of 1.3 at 5.2 eV, 1.6 at 6.1 eV and 1.6 at 7.1 eV.", "The remaining notes are on the crystal's structure and ground state.", "Its volume ends 6% smaller than in the measured structure from which it began. The calculation leaves out thermal and zero-point expansion."]}, "run_times": {"this_property": ["HSE06 single point with band energies (62 atoms, 12 k-points, bands at 6 k-points): 26 s on 16 vCPUs (AMD EPYC).", "r²SCAN+rVV10 single point with independent-particle optics (62 atoms, 40 k-points, 20-point k-mesh for the optics, 211 bands, k·p interpolation between the k-points): 1.9 min on 16 vCPUs (Intel Xeon).", "r²SCAN+rVV10 single point with independent-particle optics (62 atoms, 40 k-points, 1 k-point for the optics, 83 empty bands): 46 s on 16 vCPUs (AMD EPYC).", "Together these used 50 vCPU-minutes."]}}